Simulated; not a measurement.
{"formula": "Sr3YIrO6", "space_group": "R-3c", "property": "electric field gradients and quadrupole couplings", "method": {"name": "r²SCAN", "program": "dft", "known_error": "These runs use's own PAW data, which differ from the ground state's."}, "notes": ["The gradients are for atoms at rest. Vzz is the tensor's principal value of largest size. A coupling is the size of eQVzz/h, for the isotope's tabulated quadrupole moment Q (Stone, IAEA, INDC(NDS)-0833, 2021).", "Spin–orbit coupling is left out, which can move the gradients at and beside Ir. In our tests it moved some heavy elements' by next to nothing, and Bi's in Bi₂Se₃ by over half.", "The remaining notes are on the crystal's structure and ground state.", "In our tests on compounds of Rh, Ir, Pd, Pt or Au with oxygen or a halogen, the gap in r²SCAN was typically 30 to 50% narrower than HSE06's, which may itself be too wide.", "With spin–orbit coupling a gap in r²SCAN is usually too narrow, so it needn't be nearer the real one than the gap without."], "structure": {"cell": {"a": 9.774, "c": 11.408}, "sites": [["Sr", "18e", 0.369, 0, 0.25], ["Y", "6a", 0, 0, 0.25], ["Ir", "6b", 0, 0, 0], ["O", "36f", 0.0224, 0.1793, 0.3869]], "relaxed_in": "r²SCAN", "starting_structure": "a guess, made by putting other elements into another crystal's structure, and relaxing or resizing it with learned potentials"}, "values": {"sites": {"Sr": {"Vzz_1e21_V_per_m2": 3.99, "asymmetry": 0.4, "isotope": "87Sr", "quadrupole_coupling_size_MHz": 29.4, "highest_NQR_line_MHz": 4.84}, "Y": {"Vzz_1e21_V_per_m2": -15.8, "asymmetry": 0.0}, "Ir": {"Vzz_1e21_V_per_m2": 5.46, "asymmetry": 0.0, "Vzz_axis": "along c", "isotope": "191Ir", "quadrupole_coupling_size_MHz": 108, "highest_NQR_line_MHz": 53.9}, "O": {"Vzz_1e21_V_per_m2": 8.34, "asymmetry": 0.16, "isotope": "17O", "quadrupole_coupling_size_MHz": 5.16, "highest_NQR_line_MHz": 1.54}}}, "ground_state": {"method": "r²SCAN", "program": "dft", "energy_above_hull_meV_per_atom": 0, "magnetic_order": "none"}, "notes_on_the_results": {"notes": ["By Löwdin's projections in the DFT code, Ir's d orbitals hold 7.37 electrons, and dxy + dx²−y² − (dxz + dyz)/2 − dz² is +0.15, with z along the axis of Vzz. These counts move charge from anions to cations, so they compare only between sites with like neighbours, and to about 0.03 electron. A positive imbalance makes Vzz more positive, but uneven p orbitals, which aren't counted, often outweigh it.", "The gradient at Ir is less sure than the known error says."]}, "run_times": {"this_property": ["r²SCAN single point with electric field gradients (22 atoms, 128 k-points): 27 s on 4 vCPUs (Intel Xeon).", "r²SCAN single point (22 atoms, 128 k-points): 26 s on 4 vCPUs (AMD EPYC).", "Together these used 3.5 vCPU-minutes."]}}